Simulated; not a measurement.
{"formula": "Ta7Fe6B8", "space_group": "P6/m", "property": "altermagnetism and spin splitting", "method": {"name": "r²SCAN", "program": "dft", "known_error": "Its classing of a given order agreed with a second analysis for all 137 antiferromagnets in our tests, so it is as sure as the calculated order and structure."}, "notes": ["The values leave out spin–orbit coupling.", "The remaining notes are on the crystal's structure and ground state.", "r²SCAN puts the magnetic metals Cr, Fe and Co too low in energy beside many of their compounds, so one that has been made can seem unstable, most of all where that element is among its competing phases.", "r²SCAN can give a metal moments that are too large, or that the real one lacks, and can choose the wrong order."], "caution": "The crystal's structure or ground state is in some doubt; see the notes after the results.", "structure": {"cell": {"a": 9.048, "c": 3.18}, "sites": [["Ta", "1a", 0, 0, 0], ["Ta", "6j", 0.0842, 0.3772, 0], ["Fe", "6k", 0.161, 0.6453, 0.5], ["B", "2c", "1/3", "2/3", 0], ["B", "6k", 0.0716, 0.8422, 0.5]], "relaxed_in": "r²SCAN", "starting_structure": "a guess, made by putting other elements into another crystal's structure, and relaxing or resizing it with learned potentials"}, "values": {"is_altermagnet": false, "largest_spin_moment_within_a_sphere_μB": 1.64}, "ground_state": {"method": "r²SCAN", "program": "dft", "energy_above_hull_meV_per_atom": 44, "magnetic_order": "antiferromagnetic"}, "notes_on_the_results": {"notes": ["In the calculated order, spins are opposed in 2/3 of the Fe–Fe pairs at 2.55 Å and in all at 2.78 Å. The real crystal's pattern can be another.", "It isn't an altermagnet, since an inversion takes one spin's atoms to the other's, which makes the two spins' bands the same at every k-point. None of the orders that were searched is one.", "The remaining notes are on the crystal's structure and ground state.", "A non-collinear magnetic order, of which none was calculated, is likely to be lower.", "In its magnetic order, a distortion shifts atoms by up to 0.01 Å, which is averaged out in the structure that is given."]}}